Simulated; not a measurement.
{"formula": "KZnBr3·2H2O", "space_group": "P2_1/c", "property": "relaxed structure and formation energy", "method": {"name": "r²SCAN", "program": "dft", "known_error": "On oxides and halides in our tests, it missed measured formation enthalpies by 0.07 eV per atom and volumes by 1% on average. Its competing phases and elements may have used one too. Put on one zero, their energies agreed within 0.13 meV per atom in nine of ten, but about one magnetic run in fifty ended in another state."}, "notes": ["The hull is built from a list of measured and predicted phases of these elements, in the same method. Most of those were relaxed by a learned potential and then loosely by DFT, which in a few left the potential's cell as it was.", "The formation energy leaves out zero-point energy, which matters with so much hydrogen.", "A label such as O1 counts that element's sites, in the structure's order.", "Our list of phases has no other structure of this formula, so none was compared.", "The gap in r²SCAN is typically 20 to 30% too narrow, by our tests."], "values": {"formation_energy_eV_per_atom": -1.237, "energy_above_hull_meV_per_atom": 0, "cohesive_energy_eV_per_atom": 3.18, "band_gap_eV": 4.43, "gap_is_direct": true, "least_direct_gap_eV": 4.43, "density_g_per_cm3": 3.09, "volume_Å3_per_atom": 18.6, "magnetic_order": "none", "dimensions_of_bonding": 3, "is_polar": false, "nearest_neighbours_Å": {"O–H": 0.97, "Zn–O": 2.03, "Zn–Br": 2.37, "K–O": 2.77}, "neighbours": {"K": "2 O at 2.77 and 2.86 Å (101° apart) and 6 Br at 3.38 to 3.64 Å [1 more Br at 3.92 Å]", "Zn": "1 O at 2.03 Å and 3 Br (1 at 2.37, 1 at 2.39 and 1 at 2.40 Å) [ZnOBr₃ tetrahedron, angles 105 to 114°]", "O1": "2 H at 0.97 Å (105° apart) and 1 K at 2.77 Å", "O2": "2 H at 0.97 and 1.00 Å (107° apart), 1 Zn at 2.03 Å and 1 K at 2.86 Å", "H1, H2 and H4": "1 O at 0.97 Å, facing 1 Br at 2.61 to 2.75 Å (O–H···Br 136 to 139°)", "H3": "1 O at 1.00 Å, facing 1 O at 1.66 Å (O–H···O 173°)", "Br1": "1 Zn at 2.37 Å and 2 K at 3.43 and 3.64 Å", "Br2": "1 Zn at 2.39 Å and 3 K (1 at 3.38, 1 at 3.39 and 1 at 3.50 Å)", "Br3": "1 Zn at 2.40 Å and 1 K at 3.43 Å"}, "lowest_mixture_of_other_formulas": [{"formula": "H2O", "space_group": "Cmc2_1", "share_of_atoms": 0.545, "formation_energy_eV_per_atom": -1.045, "structure_is_from": "the Materials Project"}, {"formula": "K2ZnBr4", "space_group": "P2_1", "share_of_atoms": 0.318, "formation_energy_eV_per_atom": -1.617, "structure_is_from": "the Materials Project"}, {"formula": "ZnBr2", "space_group": "I4_1/acd", "share_of_atoms": 0.136, "formation_energy_eV_per_atom": -1.044, "structure_is_from": "the Materials Project"}], "energy_above_that_mixture_meV_per_atom": -11}, "measured": ["Measured on KZnBr3(H2O)2 (β, P212121): density 3 g/cm³ (single crystal, directly measured density).", "Measured on KZnBr3(H2O)2 (β, P212121): density 3.054 g/cm³ (single crystal, X-ray density)."], "structure": {"cell": {"a": 6.663, "b": 12.352, "c": 11.109, "beta": 116.49}, "sites": [["K", "4e", 0.2322, 0.1708, 0.4955], ["Zn", "4e", 0.502, 0.0743, 0.2422], ["O", "4e", 0.0777, 0.6855, 0.6813], ["O", "4e", 0.4009, 0.6879, 0.3531], ["H", "4e", -0.0018, 0.6383, 0.7149], ["H", "4e", 0.1457, 0.6373, 0.6411], ["H", "4e", 0.2739, 0.7353, 0.2936], ["H", "4e", 0.3632, 0.6584, 0.4215], ["Br", "4e", 0.1139, 0.107, 0.1698], ["Br", "4e", 0.2719, 0.6029, 0.0228], ["Br", "4e", 0.4266, 0.0996, 0.8267]], "relaxed_in": "r²SCAN", "before_relaxation": {"source": "a calculated one from the Materials Project", "space_group": "P2_1/c", "cell": {"a": 6.813, "b": 12.681, "c": 11.25, "beta": 116.7}, "sites": [["K", "4e", 0.2214, 0.1685, 0.4917], ["Zn", "4e", 0.4995, 0.0718, 0.2398], ["O", "4e", 0.0866, 0.685, 0.6862], ["O", "4e", 0.414, 0.6938, 0.3561], ["H", "4e", 0.0015, 0.6384, 0.7149], ["H", "4e", 0.1604, 0.6377, 0.65], ["H", "4e", 0.2823, 0.7375, 0.2971], ["H", "4e", 0.3928, 0.6714, 0.4337], ["Br", "4e", 0.1182, 0.1059, 0.17], ["Br", "4e", 0.274, 0.6012, 0.0256], ["Br", "4e", 0.4282, 0.1002, 0.8254]]}}, "notes_on_the_results": {"notes": ["DFT reaches this structure both by itself and after a learned potential has taken the relaxation's first steps. No distortion of lower symmetry was looked for, except any that an order of spins or orbitals brings, so the crystal may be unstable against one.", "The formation energy is relative to bcc K, hcp Zn, O₂ molecules, H₂ molecules and solid Br₂.", "The relaxed crystal is itself among the listed phases, one from the Materials Project, and the Materials Project or the COD lists a sample in its space group.", "No moments survive from a start with parallel spins.", "The band gap is direct, at Γ."]}, "run_times": {"relaxation_and_ground_state": ["The learned potential PET-MAD, first guess at the structure, which DFT may not use (44 atoms): 28 s on 4 vCPUs (Intel Xeon).", "r²SCAN single point, 3 runs (44 atoms): from 14 s to 18 s (both of those: 12 k-points, spin-polarised) on 16 vCPUs (AMD EPYC), summing to 49 s.", "r²SCAN relaxation, 2 runs (44 atoms, 12 k-points, 5 steps): 14 to 16 s each on 16 vCPUs (AMD EPYC).", "r²SCAN single point with band energies, 2 runs (44 atoms, 12 k-points): 8 s (bands at 5 k-points) and 30 s (bands at 48 k-points) on 16 vCPUs (AMD EPYC).", "Together these used 33 vCPU-minutes."]}}